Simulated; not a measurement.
{"formula": "CoGeTe", "space_group": "Pbca", "property": "point defect", "of": {"defect": "interstitial H"}, "method": {"name": "HSE06 supercell at one k-point, with the atoms held where r²SCAN left them after a search in PBEsol, and corrected for its size", "program": "VASP 6.6.1, with our DFT code for the band gap and the permittivities, and pydefect 0.10.1 for the correction", "known_error": "Hydrogen's levels were 0.09 eV from measured ones on average in eight semiconductors."}, "notes": ["Only its likeliest places were calculated, so a lower one may have been missed."], "caution": "Some of these results are doubtful; see the notes after them.", "structure": {"cell": {"a": 6.168, "b": 6.208, "c": 11.128}, "sites": [["Co", "8c", 0, 0.1105, 0.1108], ["Ge", "8c", 0.1631, 0.2256, 0.9315], ["Te", "8c", 0.1184, 0.0093, 0.6755]], "relaxed_in": "r²SCAN", "starting_structure": "a calculated one from the Materials Project"}, "values": {"stable_charges": null, "transition_levels": null}, "ground_state": {"method": "r²SCAN", "program": "our DFT code", "energy_above_hull_meV_per_atom": 18, "magnetic_order": "none"}, "notes_on_the_results": {"notes": ["Charges from +1 to −1 were calculated, in a supercell of 96 atoms whose images lie 12.4 Å apart. There, at one mean-value k-point, away from Γ, VASP relaxed eleven defect structures with PBEsol, and then, with r²SCAN, the best at each charge that the defect held. A relaxation stops, often at its first step in the second functional, once it is predicted to gain under 4 meV more in the first or 8 meV in the second, and that gain is counted. One that runs out of steps may have up to 50 meV left. The size correction (after Kumagai and Oba) uses a static permittivity of 31 to 33 by axis, from our DFT code's perturbation theory with r²SCAN. That functional gives this crystal a direct gap of only 0.34 eV, so the permittivity is a rough one, from a coarse k-mesh that avoids the points of high symmetry.", "VASP then ran HSE06 on two of the defect's structures and on the perfect cell, with the atoms held. Those are the states that were stable in r²SCAN or might become so, and the hybrid hasn't tested any other charge. The valence-band top is the perfect cell's highest level, moved by r²SCAN's step from its k-point to the true top, and the gap of 0.8 eV is HSE06's by our DFT code. These values leave out spin–orbit coupling, which hardly changes the ground state's gap.", "Its levels in HSE06 aren't settled, since not every run finished soundly.", "Counting from the valence-band top, the study from r²SCAN's energies, in the same gap, has (+1/0) shallow, about 0.01 eV from the conduction-band bottom by a hydrogen-like model.", "These further numbers aren't settled. HSE06 has only a state at a charge of +1, and so no level.", "The remaining notes are on the crystal's structure and ground state.", "The ground state's band edges weren't searched for again with spin–orbit coupling, so its gap with that may be too wide.", "In r²SCAN, a gap as narrow as this crystal's is often half the real one, or less."]}, "run_times": {"this_property": ["Our DFT code, r²SCAN single point (24 atoms, 24 k-points): 14 s on 4 vCPUs (AMD EPYC).", "Our DFT code, HSE06 single point with band energies, 3 runs (24 atoms, 54 k-points): from 6.4 min (bands at 4 k-points) to 9.2 min (bands at 10 k-points) on 32 vCPUs (AMD EPYC), summing to 24 min.", "Our DFT code, HSE06 single point (24 atoms, 54 k-points): 3.9 min on 32 vCPUs (AMD EPYC).", "Our DFT code, r²SCAN single point with band energies (24 atoms, 75 k-points, bands at 4 k-points): 10 s on 16 vCPUs (AMD EPYC).", "Our DFT code, r²SCAN DFPT permittivity and Born charges with their ground state (24 atoms, 18 k-points): 14 min on 16 vCPUs (AMD EPYC).", "Our DFT code, r²SCAN DFPT Γ-point phonons with their ground state (24 atoms, 18 k-points): 1.7 h on 16 vCPUs (AMD EPYC).", "pydefect, finite-size charge corrections, 12 runs: 2 to 3 s each on 4 vCPUs, summing to 31 s.", "Its runs, timed or not, include those on the perfect crystal, and the semilocal search for the defect's structures."]}}